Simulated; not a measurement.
{"formula": "Cu2NiSnO4", "space_group": "P2/m", "property": "effective masses", "method": {"name": "r²SCAN+U without spin–orbit coupling or phonons, as the bare bands' conductivity masses, averaged over each edge's carriers at 300 K", "program": "The DFT code and BoltzTraP2 26.3.1", "known_error": "We have no test on magnets, whose masses depend strongly on the functional and the U."}, "notes": ["A carrier's mass is the harmonic mean over directions.", "The distance to the next band is the least at one k-point, among the states within 0.1 eV of the edge.", "The moments are held in their order, which a real crystal may have lost at 300 K. Another order, even of nearly the same energy, can halve or double a heavy mass.", "These masses can depend strongly on the U, and with the same U two codes differed by a quarter in one of our tests. Real carriers in such a crystal may hop as small polarons, which are left out.", "The remaining notes are on the crystal's structure and ground state.", "r²SCAN binds monovalent Cu in oxides too weakly against divalent Cu and the metal, by about 0.1 eV for each Cu atom in our test against measurement. So it makes Cu₂O unstable against CuO and Cu, though the real one is stable.", "In our tests on oxides of divalent Mn or Ni, the gap in r²SCAN with a U was mostly too narrow, by up to 1.8 eV.", "r²SCAN+U can choose the wrong magnetic order, or give one to a crystal that really has none."], "caution": "Some of these results are doubtful; see the notes after them.", "structure": {"cell": {"a": 5.346, "b": 3.16, "c": 6.049, "beta": 107.85}, "sites": [["Cu", "1a", 0, 0, 0], ["Cu", "1e", 0.5, 0.5, 0], ["Ni", "1f", 0, 0.5, 0.5], ["Sn", "1g", 0.5, 0, 0.5], ["O", "2m", 0.1095, 0, 0.3205], ["O", "2n", 0.3986, 0.5, 0.6823]], "relaxed_in": "r²SCAN+U (U = 2.4 eV on Ni)", "starting_structure": "a calculated one from the Materials Project"}, "values": {"electron_mass_mₑ": 0.59, "electron_masses_by_direction_mₑ": {"at 11° from c": 0.57, "along b": 0.58, "at 11° from the normal to the bc plane": 0.62}, "electron_density_of_states_mass_mₑ": 0.58, "effective_density_of_conduction_states_at_300_K_per_cm3": 1.1e+19, "distance_to_the_next_conduction_band_of_its_spin_eV": 1.49, "hole_mass_mₑ": 2.1, "hole_masses_by_direction_mₑ": {"along b": 1.4, "at 6° from a": 1.8, "at 6° from the normal to the ab plane": 5.0}, "hole_density_of_states_mass_mₑ": 2.9, "effective_density_of_valence_states_at_300_K_per_cm3": 1.2e+20, "distance_to_the_next_valence_band_of_its_spin_eV": 0.06}, "ground_state": {"method": "r²SCAN+U", "program": "dft", "energy_above_hull_meV_per_atom": 20, "magnetic_order": "antiferromagnetic"}, "notes_on_the_results": {"notes": ["The gap of these bands, 0.94 eV, is well under HSE06's, 2.02, but HSE06 can overstate the gaps of such compounds, so either may be the nearer.", "The magnetic cell is twice as large as the crystal's primitive cell. That folds the bands, so the next band can be the same one, brought from another wavevector."]}, "run_times": {"this_property": ["r²SCAN+U single point with band energies, 5 runs (16 atoms, 192 k-points, spin-polarised): from 25 s (bands at 80 k-points) to 55 s (bands at 320 k-points) on 16 vCPUs (AMD EPYC), summing to 3.1 min.", "BoltzTraP2, band interpolation and Boltzmann transport (16 atoms, 10 bands, 603 irreducible k-points): 11 s on 4 vCPUs (AMD EPYC).", "Together these used 50 vCPU-minutes."]}}